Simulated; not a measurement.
{"formula": "C5H5N5", "space_group": "P2_1/c", "property": "Bader charges", "method": {"name": "r²SCAN+rVV10, with Bader's analysis of the density", "program": "our DFT code", "known_error": "In our tests on over 100 crystals, our DFT code's and VASP's mean charges of an element differed by 0.01 e in the median, and by about 0.3 e at most, in perchlorates, where our DFT code's match a calculation with all the electrons."}, "notes": ["Sites are numbered by element in the order of the structure's list, and are given only where an element's atoms differ by 0.05 e or more.", "A Bader charge is not an oxidation state: in a salt it's usually smaller, and in an alloy it also counts how the atoms share the space.", "Our own script averages the atoms' charges, and gives any maximum of the density on a bond between two like atoms of a non-metal or metalloid to those atoms.", "The remaining notes are on the crystal's structure and ground state.", "In a crystal of molecules, the gap in r²SCAN+rVV10 was typically 35 to 45% narrower than by G₀W₀ in our tests."], "caution": "The crystal's structure or ground state is in some doubt; see the notes after the results.", "structure": {"cell": {"a": 10.32, "b": 7.494, "c": 7.314, "beta": 98.3}, "sites": [["C", "4e", 0.074, 0.0741, 0.3451], ["C", "4e", 0.2469, 0.1933, 0.5065], ["C", "4e", 0.2443, 0.7205, 0.4108], ["C", "4e", 0.3502, 0.6285, 0.3674], ["C", "4e", 0.3951, 0.5954, 0.8259], ["H", "4e", 0.0143, -0.0223, 0.2613], ["H", "4e", 0.1552, 0.6833, 0.462], ["H", "4e", 0.347, 0.2099, 0.5738], ["H", "4e", 0.3658, 0.0138, 0.8735], ["H", "4e", 0.4387, 0.0301, 0.2934], ["N", "4e", 0.042, 0.2332, 0.3966], ["N", "4e", 0.1522, 0.19, -0.0037], ["N", "4e", 0.2016, 0.0424, 0.4137], ["N", "4e", 0.2754, 0.6037, 0.8833], ["N", "4e", 0.443, 0.743, 0.3165]], "relaxed_in": "r²SCAN+rVV10", "starting_structure": "a measured one from the Crystallography Open Database"}, "values": {"mean_charges_e": {"C": 0.77, "H": 0.16, "N": -0.94}, "charges_of_unlike_sites_e": {"C1": 1.06, "C2": 1.01, "C3": 0.32, "C4": 0.46, "C5": 1.02, "H1": 0.2, "H2": 0.18, "H3": 0.19, "H4": 0.08, "H5": 0.17, "N1": -0.79, "N2": -0.77, "N3": -0.94, "N4": -0.92, "N5": -1.28}, "mean_basin_volumes_Å3": {"C": 9.3, "H": 5.4, "N": 13.3}}, "ground_state": {"method": "r²SCAN+rVV10", "program": "our DFT code", "energy_above_hull_meV_per_atom": 347, "magnetic_order": "none"}, "notes_on_the_results": {"notes": ["The remaining notes are on the crystal's structure and ground state.", "The crystal's relaxation moved far from the starting structure.", "Its volume ends 10% smaller and its cell's c ends 18% shorter than in the measured structure from which it began. The calculation leaves out thermal and zero-point expansion.", "Another structure of this formula, a measured one (COD 7017744) in space group P2_1/c too, made of separate C₅H₅N₅ molecules whose atoms are bonded differently, lies 168 meV per atom below the crystal."]}, "run_times": {"this_property": ["Our DFT code, r²SCAN+rVV10 single point with Bader charges (60 atoms, 72 k-points): 29 s on 16 vCPUs (Intel Xeon)."]}}